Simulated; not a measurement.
{"formula": "C12H12AlCl2N", "space_group": "P2_1", "property": "electric field gradients and quadrupole couplings", "method": {"name": "r²SCAN+rVV10", "program": "dft", "known_error": "In our tests on 74 crystals, 83 quadrupole couplings of various elements lay typically 10% from the measured ones, and within 25% four times in five, though small ones can be far off."}, "notes": ["The gradients are for atoms at rest. Vzz is the tensor's principal value of largest size. A coupling is the size of eQVzz/h, for the isotope's tabulated quadrupole moment Q (Stone, IAEA, INDC(NDS)-0833, 2021). A site's number counts its element's sites in the structure's order.", "Our tests had no ²H, and no ¹⁴N in a molecule. Where water or a CH₃, NH₃ or NH₄ group turns, a measured coupling is an average, and can be far smaller.", "The remaining notes are on the crystal's structure and ground state.", "In a crystal of molecules, the gap in r²SCAN+rVV10 was typically 35 to 45% narrower than by G₀W₀ in our tests."], "values": {"sites": {"N": {"Vzz_1e21_V_per_m2": -7.16, "asymmetry": 0.04, "isotope": "14N", "quadrupole_coupling_size_MHz": 3.54, "highest_NQR_line_MHz": 2.69}, "H1": {"Vzz_1e21_V_per_m2": 2.75, "asymmetry": 0.09, "isotope": "2H", "quadrupole_coupling_size_MHz": 0.19, "highest_NQR_line_MHz": 0.147}, "H2": {"Vzz_1e21_V_per_m2": 2.69, "asymmetry": 0.07, "isotope": "2H", "quadrupole_coupling_size_MHz": 0.186, "highest_NQR_line_MHz": 0.143}, "H3": {"Vzz_1e21_V_per_m2": 2.89, "asymmetry": 0.06, "isotope": "2H", "quadrupole_coupling_size_MHz": 0.2, "highest_NQR_line_MHz": 0.152}, "H4": {"Vzz_1e21_V_per_m2": 2.85, "asymmetry": 0.06, "isotope": "2H", "quadrupole_coupling_size_MHz": 0.197, "highest_NQR_line_MHz": 0.151}, "H5": {"Vzz_1e21_V_per_m2": 2.85, "asymmetry": 0.07, "isotope": "2H", "quadrupole_coupling_size_MHz": 0.197, "highest_NQR_line_MHz": 0.151}, "H6": {"Vzz_1e21_V_per_m2": 2.73, "asymmetry": 0.08, "isotope": "2H", "quadrupole_coupling_size_MHz": 0.189, "highest_NQR_line_MHz": 0.145}, "H7": {"Vzz_1e21_V_per_m2": 2.71, "asymmetry": 0.09, "isotope": "2H", "quadrupole_coupling_size_MHz": 0.187, "highest_NQR_line_MHz": 0.145}, "H8": {"Vzz_1e21_V_per_m2": 2.75, "asymmetry": 0.08, "isotope": "2H", "quadrupole_coupling_size_MHz": 0.19, "highest_NQR_line_MHz": 0.147}, "H9": {"Vzz_1e21_V_per_m2": 2.76, "asymmetry": 0.08, "isotope": "2H", "quadrupole_coupling_size_MHz": 0.191, "highest_NQR_line_MHz": 0.147}, "H10": {"Vzz_1e21_V_per_m2": 2.87, "asymmetry": 0.06, "isotope": "2H", "quadrupole_coupling_size_MHz": 0.198, "highest_NQR_line_MHz": 0.151}, "H11": {"Vzz_1e21_V_per_m2": 2.84, "asymmetry": 0.06, "isotope": "2H", "quadrupole_coupling_size_MHz": 0.196, "highest_NQR_line_MHz": 0.15}, "H12": {"Vzz_1e21_V_per_m2": 2.83, "asymmetry": 0.07, "isotope": "2H", "quadrupole_coupling_size_MHz": 0.195, "highest_NQR_line_MHz": 0.15}, "Al": {"Vzz_1e21_V_per_m2": -4.26, "asymmetry": 0.34, "isotope": "27Al", "quadrupole_coupling_size_MHz": 15.1, "highest_NQR_line_MHz": 4.43}, "C1": {"Vzz_1e21_V_per_m2": 3.16, "asymmetry": 0.22}, "C2": {"Vzz_1e21_V_per_m2": 2.76, "asymmetry": 0.02}, "C3": {"Vzz_1e21_V_per_m2": 3.67, "asymmetry": 0.12}, "C4": {"Vzz_1e21_V_per_m2": -2.94, "asymmetry": 0.41}, "C5": {"Vzz_1e21_V_per_m2": 2.88, "asymmetry": 0.28}, "C6": {"Vzz_1e21_V_per_m2": 3.61, "asymmetry": 0.08}, "C7": {"Vzz_1e21_V_per_m2": 2.84, "asymmetry": 0.22}, "C8": {"Vzz_1e21_V_per_m2": 2.94, "asymmetry": 0.14}, "C9": {"Vzz_1e21_V_per_m2": 3.77, "asymmetry": 0.69}, "C10": {"Vzz_1e21_V_per_m2": 2.97, "asymmetry": 0.26}, "C11": {"Vzz_1e21_V_per_m2": 3.19, "asymmetry": 0.11}, "C12": {"Vzz_1e21_V_per_m2": 3.24, "asymmetry": 0.17}, "Cl1": {"Vzz_1e21_V_per_m2": 11.1, "asymmetry": 0.05, "Vzz_axis": "towards a neighbouring Al", "isotope": "35Cl", "quadrupole_coupling_size_MHz": 21.9, "highest_NQR_line_MHz": 11.0}, "Cl2": {"Vzz_1e21_V_per_m2": 10.7, "asymmetry": 0.17, "Vzz_axis": "towards a neighbouring Al", "isotope": "35Cl", "quadrupole_coupling_size_MHz": 21.2, "highest_NQR_line_MHz": 10.6}}}, "structure": {"cell": {"a": 6.241, "b": 10.619, "c": 9.571, "beta": 105.22}, "sites": [["N", "2a", 0.1131, 0.0016, 0.2646], ["H", "2a", 0.0872, 0.4933, 0.5889], ["H", "2a", 0.1371, 0.8029, 0.2415], ["H", "2a", 0.1655, 0.4278, 0.2266], ["H", "2a", 0.1126, 0.0672, 0.7112], ["H", "2a", 0.1698, 0.3948, 0.9734], ["H", "2a", 0.2044, 0.5782, 0.7507], ["H", "2a", 0.1958, 0.41, 0.7526], ["H", "2a", 0.2443, 0.861, 0.4209], ["H", "2a", 0.3965, 0.8845, 0.2901], ["H", "2a", 0.3184, 0.8369, 1.0095], ["H", "2a", 0.3579, 0.8265, 0.762], ["H", "2a", 0.4378, 0.2104, 0.7935], ["Al", "2a", 0.3028, 0.1435, 0.3689], ["C", "2a", 0.0477, 0.4786, 0.1425], ["C", "2a", 0.0516, 0.4605, 0.9974], ["C", "2a", 0.1089, 0.4954, 0.7054], ["C", "2a", 0.0962, 0.0246, 0.1103], ["C", "2a", 0.1068, 0.0562, 0.8229], ["C", "2a", 0.2307, 0.8789, 0.307], ["C", "2a", 0.2494, 0.1119, 0.0793], ["C", "2a", 0.2592, 0.124, 0.9324], ["C", "2a", 0.3863, 0.1855, 0.1926], ["C", "2a", 0.4223, 0.205, 0.9037], ["C", "2a", 0.4425, 0.7746, 0.9867], ["C", "2a", 0.4644, 0.7671, 0.8438], ["Cl", "2a", 0.0866, 0.2651, 0.4466], ["Cl", "2a", 0.4546, 0.5705, 0.4483]], "relaxed_in": "r²SCAN+rVV10", "starting_structure": "a measured one from the Crystallography Open Database"}, "ground_state": {"method": "r²SCAN+rVV10", "program": "dft", "energy_above_hull_meV_per_atom": 177, "magnetic_order": "none"}, "notes_on_the_results": {"notes": ["By Löwdin's projections, Cl1's p orbital along the axis of Vzz holds 1.71 electrons, and the two across it 1.91 each on average; Cl2's p orbital along the axis of Vzz holds 1.71 electrons, and the two across it 1.90 each on average. These counts move charge from anions to cations, so they compare only between sites with like neighbours, and to about 0.03 electron. In our tests an imbalance of under 0.2 electron followed the gradient poorly.", "The remaining notes are on the crystal's structure and ground state.", "Its volume ends 7% smaller than in the measured structure from which it began. The calculation leaves out thermal and zero-point expansion."]}, "run_times": {"this_property": ["r²SCAN+rVV10 single point with electric field gradients (56 atoms, 60 k-points): 25 s on 16 vCPUs (AMD EPYC).", "r²SCAN+rVV10 single point (56 atoms, 60 k-points): 36 s on 16 vCPUs (AMD EPYC).", "Together these used 16 vCPU-minutes."]}}